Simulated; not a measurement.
{"formula": "U3Fe2C5", "space_group": "I4/mmm", "property": "orbital make-up of the electronic states", "method": {"name": "r²SCAN, with Löwdin's projections of the states", "program": "our DFT code", "known_error": "In our tests on 61 crystals, our DFT code and VASP agreed within 0.05 eV on a centre and 1 point on a share nine times in ten, but another choice of orbitals often changes a share by 10 to 60% of itself, and typically moves a centre by 0.1 eV, or by 0.3 for an early metal's d and 0.7 for a metal's p."}, "notes": ["Our DFT code projects the states on free atoms' orbitals, made orthogonal by Löwdin's method, and our own script averages over energy, so counts and shares are approximate.", "A shell's centre is the mean energy of the middle 80% of its filled states, over all its element's atoms, and its marks are the means around their 10% and 90% points. Its count includes its share of the bonds, so a formally empty shell has one too.", "Energies are from the Fermi level, and states are counted down to −12 eV, or −17 for U 6d and C 2p. A shell may have gaps between its marks, so its centre is a mean and needn't be a level. Weight in a distant band can pull a mark far out, and the centre too.", "In reality the 5f states of U are much changed by spin–orbit coupling and by correlation, which are left out, so their figures are only a rough guide.", "Densities of states are of both spins, and are converged to about 5%, except beside narrow peaks and in dips. Those at the Fermi level are averaged over about 0.1 eV, so beside a steep edge they take in its tail.", "The rest of the states lies in shells that aren't named, such as most elements' outer s, or in no orbital, as between the atoms. Most metals' empty p shells aren't projected on, so their neighbours' counts and shares take in part of that weight.", "The d shell of U is wide enough to take in part of the neighbours' states, so its weight in the filled states and at the Fermi level can be too high.", "The remaining notes are on the crystal's structure and ground state.", "r²SCAN puts the magnetic metals Cr, Fe and Co too low in energy beside many of their compounds, so one that has been made can seem unstable, most of all where that element is among its competing phases.", "A partly filled 5f shell has several states in r²SCAN, and a calculation can end in one that is up to 0.1 eV per atom above the lowest, with another gap and another ranking of the magnetic orders. In our tests, r²SCAN's volumes for metals with moments on uranium ran from 4% too small to 7% too large. In our tests against measurement, r²SCAN bound uranium's carbides too weakly, by 0.05 to 0.3 eV per atom, and most where they have least carbon.", "DFT can miss strong correlation in the 5f bands of uranium, so the real states at the Fermi level may be quite different.", "r²SCAN can give a metal moments that are too large, or that the real one lacks, and can choose the wrong order."], "caution": "The crystal's structure or ground state is in some doubt; see the notes after the results.", "values": {"filled_shells": {"U 6d": {"electrons_per_atom": 2.6, "centre_eV": -3.77, "lower_mark_eV": null, "upper_mark_eV": -0.8}, "U 5f": {"electrons_per_atom": 2.7, "centre_eV": -1.07, "lower_mark_eV": -3.6, "upper_mark_eV": -0.1}, "Fe 3d": {"electrons_per_atom": 6.6, "centre_eV": -2.87, "lower_mark_eV": -5.3, "upper_mark_eV": -0.9}, "C 2p": {"electrons_per_atom": 3.0, "centre_eV": -4.06, "lower_mark_eV": -8.4, "upper_mark_eV": -1.3}}, "states_at_the_fermi_level_per_eV_per_atom": 0.9, "mean_states_per_eV_per_atom_in_ranges_from_the_fermi_level": {"−1.5 to 0 eV": 0.8, "−0.3 to 0 eV": 0.84, "0 to 0.3 eV": 0.75, "0 to 1.5 eV": 1.46}, "shares_at_the_fermi_level_percent": {"U 5f": 71, "Fe 3d": 13, "U 6d": 8, "C 2p": 6, "the rest": 1}, "states_at_the_fermi_level_per_eV_per_atom_of_its_element": {"U 6d": 0.24, "U 5f": 2.13, "Fe 3d": 0.6, "C 2p": 0.11}}, "structure": {"cell": {"a": 3.49, "c": 20.432}, "sites": [["U", "2a", 0, 0, 0], ["U", "4e", 0, 0, 0.3716], ["Fe", "4d", 0, 0.5, 0.25], ["C", "2b", 0, 0, 0.5], ["C", "4e", 0, 0, 0.1143], ["C", "4e", 0, 0, 0.1855]], "relaxed_in": "r²SCAN", "starting_structure": "a calculated one from the Open Quantum Materials Database"}, "ground_state": {"method": "r²SCAN", "program": "our DFT code", "energy_above_hull_meV_per_atom": 43, "magnetic_order": "ferrimagnetic", "kind_of_order_is_decided_in_this_method": false}, "notes_on_the_results": {"notes": ["Part of U 6d lies far down, among the s bands, which pull its lower mark down to −10.3 eV, so that isn't given as a value.", "Within 1.5 eV of the Fermi level the density of states, per eV and atom and averaged over about 0.1 eV, is highest (2.38) at the upper end of that range. Within 1.5 eV of the Fermi level it is lowest (0.55) at −0.85 eV.", "The remaining notes are on the crystal's structure and ground state.", "The ground state's moments on uranium are the spins alone, without the orbital moments that spin–orbit coupling brings. The real moments on uranium, and their order, may be quite different, and in many such metals they vanish.", "The magnetic order is undecided, since the lowest states are too close to rank with confidence."]}, "run_times": {"this_property": ["Our DFT code, r²SCAN single point with density of states (10 atoms, 10×10×10 k-mesh, 19×19×19 k-mesh for the density of states, spin-polarised): 74 s on 16 vCPUs (AMD EPYC)."]}}